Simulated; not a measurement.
{"material": "amorphous Si₈₀Mg₂₀ oxide", "nominal_atomic_percent": {"Mg": 7.14, "O": 64.29, "Si": 28.57}, "how_its_cells_were_made": "The learned potential PET-MAD-S 1.6 cooled 6 melts of about 98 atoms (starting temperature 3900 to 4500 K) at 85 to 98 K/ps, with its pressure corrected to DFT's, to 45% of their starting temperature, and then to 300 K in a few ps. VASP, in r²SCAN+rVV10 without spin, then relaxed each glass's atoms and volume at 0 K. Springs kept the hot anions from pairing. So fast a quench leaves more disorder than a real glass has, and the composition may really crystallise or unmix.", "cell": "Number 5 of 6. One cell's values scatter about the glass's.", "atoms_in_the_cell": {"Mg": 7, "O": 63, "Si": 28}, "structure": {"method": "A learned potential's quench, last relaxed in r²SCAN+rVV10 by our DFT code.", "cubic_cell_side_angstrom": 10.933, "positions_angstrom": {"Mg": [[0.5, 8.95, 2.78], [6.18, 7.16, 4.71], [4.88, 9.78, 6.11], [5.64, 0.54, 9.14], [3.36, 0.2, 4.11], [7.68, 4.88, 3.84], [9.3, 2.48, 2.25]], "O": [[10.76, 4.61, 9.23], [6.99, 2.8, 10.73], [5.32, 7.5, 8.84], [9.22, 2.11, 4.1], [9.37, 10.57, 5.14], [1.24, 10.56, 0.07], [7.75, 8.81, 8.97], [5.51, 3.25, 1.88], [9.18, 2.52, 9.34], [6.25, 6.18, 3.01], [10.51, 5.87, 1.49], [2.49, 3.91, 0.6], [4.37, 4.46, 3.89], [0.99, 8.83, 8.95], [9.8, 9.9, 10.16], [5.56, 9.69, 10.17], [10.03, 6.84, 9.99], [9.03, 1.35, 0.8], [9.57, 9.15, 2.57], [6.09, 5.16, 8.21], [3.38, 5.96, 1.87], [6.44, 3.18, 4.4], [3.12, 6.49, 4.67], [7.73, 7.58, 1.35], [7.18, 8.66, 3.71], [9.34, 10.68, 7.74], [2.33, 7.98, 6.76], [7.39, 1.15, 5.87], [0.19, 6.65, 7.62], [1.87, 4.55, 3.4], [8.66, 5.67, 7.94], [4.02, 5.53, 10.04], [0.47, 2.83, 2.14], [6.43, 5.35, 0.51], [5.05, 10.02, 4.16], [7.64, 0.48, 9.61], [5.19, 7.69, 0.96], [1.64, 6.23, 10.75], [0.61, 0.52, 6.36], [4.85, 7.85, 5.95], [2.51, 2.46, 6.8], [3.74, 5.92, 7.38], [5.13, 2.35, 6.57], [4.16, 1.82, 3.64], [2.52, 1.45, 1.16], [8.92, 6.68, 3.48], [3.61, 9.88, 0.88], [5.83, 9.98, 7.74], [7.52, 3.54, 6.81], [7.17, 5.82, 5.71], [0.8, 2.68, 4.92], [0.1, 2.68, 7.61], [1.92, 10.36, 2.77], [0.43, 8.29, 0.65], [10.32, 4.64, 3.79], [0.67, 2.45, 10.37], [10.88, 8.95, 6.5], [0.64, 7.18, 3.52], [8.03, 3.95, 2.06], [7.42, 0.33, 3.46], [3.56, 0.22, 6.1], [4.01, 1.22, 8.61], [6.08, 10.07, 1.71]], "Si": [[2.95, 5.44, 0.35], [2.33, 10.79, 1.25], [10.08, 5.93, 8.64], [1.52, 2.66, 0.8], [0.63, 3.6, 3.64], [1.01, 2.1, 6.42], [6.37, 6.66, 1.47], [6.12, 8.87, 8.84], [10.69, 3.01, 9.15], [3.19, 5.44, 3.43], [8.64, 10.17, 9.1], [6.38, 10.07, 3.29], [5.05, 3.07, 3.43], [7.34, 5.11, 7.15], [8.42, 0.86, 4.63], [0.37, 9.39, 10.35], [0.17, 6.72, 0.27], [6.77, 3.84, 1.06], [5.09, 9.28, 0.74], [10.28, 10.44, 6.44], [3.5, 7.01, 6.18], [4.77, 5.97, 8.65], [8.44, 8.1, 2.73], [6.58, 2.55, 5.94], [10.45, 6.16, 3.12], [8.27, 1.81, 10.46], [0.89, 8.1, 7.48], [3.8, 1.51, 7.07]]}}, "density": {"method": "The volume that VASP's r²SCAN+rVV10 gave after the learned potential's quench.", "known_error": "It was 4% from the measured density (root mean square) in 45 oxide glasses and dense films.", "g_per_cm3": 2.5}, "thermal_conductivity": {"method": "Calculated by the harmonic theory of Allen and Feldman, in r²SCAN+rVV10 without spin, by our plane-wave PAW DFT code. That relaxed the cell's atoms again at its volume, to 0.003 eV/Å, and found its force constants by perturbation theory, at 500 eV and Γ. They were interpolated to 4×4×4 wavevectors, with the long-ranged forces of the Born charges. A mode's diffusivity sums its couplings to the others by the heat flux, and we gave that sum's delta function a Gaussian's standard deviation of 1.5 meV, which is four spacings of the lower half of the modes. The modes have Bose–Einstein statistics, and the structure is frozen at every temperature. Anharmonicity, the long free paths of sound waves, any electrons' heat and a film's interfaces are left out.", "known_error": "It usually reads low, and it failed its check on films. For about 55 bulk oxide glasses at room temperature, it gave a median 0.8 of the measured value, and 0.65 to 1.1 for eight in ten. About a quarter of those were measured as diffusivities, which we multiplied by our own heat capacities. For 19 oxide and nitride films the median was 0.8 too, but that range was 0.5 to 1.6, and it predicted the changes between one laboratory's films no better than assuming none. In–Zn and In–Ga–Zn oxides read 0.45 to 0.75, and no oxide of Hf or Zr could be checked. Other temperatures are nearly unchecked, and the cold values can be much lower still, as Si₃N₄'s was at 100 K.", "cautions": ["Some of these results are doubtful; see the notes after them."], "at_300_k_w_per_m_k": 1.06, "along_x_y_and_z_at_300_k_w_per_m_k": [1.08, 1.04, 1.06], "by_temperature_w_per_m_k": {"100 K": 0.521, "150 K": 0.73, "200 K": 0.876, "250 K": 0.981, "300 K": 1.06, "400 K": 1.17, "500 K": 1.23, "600 K": 1.27}, "notes_on_the_results": {"cautions": ["In this cell, some interpolated modes away from Γ are imaginary, and are left out."]}}, "dielectric_response": {"method": "Perturbation theory in r²SCAN+rVV10 by our DFT code, on a shifted 2×2×2 mesh, with the ions' part from the harmonic modes at Γ. One soft mode can dominate that part in a cell.", "known_error": "These weren't themselves checked against measurements. In 356 oxide cells both constants were a median 2% above those of a method in VASP, whose static constant erred by about 25% against measured oxides. That one was 1.6 to 1.8 times too high for five of nine films with much La or Zr, and only 0.4 to 0.6 of the four highest measured constants, those of Nb₂O₅, SrTa₂O₆, LaLuO₃ and a bismuth borate.", "electronic_dielectric_constant": 2.34, "static_dielectric_constant": 5.02, "mean_born_charges_e": {"Mg": 1.98, "O": -1.65, "Si": 3.22}}, "run_times": ["r²SCAN+rVV10 relaxation, perturbation theory with a field and Allen–Feldman sums in our DFT code (98 atoms): 422 s on 16 vCPUs (AMD EPYC)."]}